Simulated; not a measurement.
{"formula": "Al2O3", "space_group": "P2_1/m", "property": "refractive index and optical absorption", "method": {"name": "r²SCAN by independent particles, moved to HSE06's gap, without excitons, local fields, phonons or spin–orbit coupling", "program": "dft", "known_error": "In our tests on 54 crystals with direct gaps over 1.2 eV, it missed the refractive index measured below the gap by 3% on average, while Abbe numbers were about a quarter too high, and absorption near the edge was often only half the measured."}, "notes": ["The remaining notes are on the crystal's structure and ground state.", "The gap in r²SCAN is typically 20 to 30% too narrow, by our tests."], "structure": {"cell": {"a": 7.397, "b": 2.862, "c": 14.862, "beta": 102.5}, "sites": [["Al", "2e", 0.0049, 0.25, 0.3342], ["Al", "2e", 0.3659, 0.25, 0.6448], ["Al", "2e", 0.4303, 0.25, 0.1788], ["Al", "2e", 0.6349, 0.25, 0.5638], ["Al", "2e", 0.6722, 0.25, 0.9961], ["Al", "2e", 0.9904, 0.25, 0.8561], ["O", "2e", 0.1767, 0.25, 0.9511], ["O", "2e", 0.3639, 0.25, 0.517], ["O", "2e", 0.4312, 0.25, 0.3564], ["O", "2e", 0.4467, 0.25, 0.7696], ["O", "2e", 0.4825, 0.25, 0.0654], ["O", "2e", 0.7608, 0.25, 0.8748], ["O", "2e", 0.7894, 0.25, 0.3583], ["O", "2e", 0.877, 0.25, 0.6228], ["O", "2e", 0.9944, 0.25, 0.2116]], "relaxed_in": "r²SCAN", "starting_structure": "a calculated one from the Alexandria database"}, "values": {"refractive_index_at_long_wavelengths": 1.64, "electronic_permittivity": 2.7, "refractive_index_at_589_nm": 1.66, "refractive_index_at_589_nm_by_polarisation": {"at 36° from c": 1.64, "at 48° from a": 1.66, "along b": 1.67}, "birefringence_at_long_wavelengths": 0.023, "birefringence_at_589_nm": 0.023, "abbe_number": 73, "onset_of_direct_absorption_at_1_per_μm_eV": 6.14, "onset_above_band_gap_eV": 0.48, "onset_of_direct_absorption_at_10_per_μm_eV": 7.59, "direct_absorption_at_589_nm_per_μm": 0, "efficiency_of_an_ideal_solar_cell_0.5_μm_thick_by_direct_absorption_percent": 0.0}, "measured": ["Measured on Al2O3 (phase not stated): electronic permittivity 3.1.", "Measured on Al2O3 (phase not stated): electronic permittivity 3.1 (from n squared).", "Measured on Al2O3 (R-3c): electronic permittivity 3.1 (single crystal, 300 K).", "Measured on Al2O3 (phase not stated): refractive index 1.76 (at 500 nm, bulk).", "Measured on Al2O3 (sapphire, R-3c): refractive index 1.677 (single crystal, at 4000 nm, in the basal plane, 298 K).", "Measured on Al2O3 (sapphire, R-3c): refractive index 1.76 (visible).", "Measured on Al2O3 (corundum, R-3c): refractive index 1.763 (in the basal plane).", "Measured on Al2O3 (sapphire, R-3c): refractive index 1.755 (single crystal, at 1010 nm, slightly birefringent).", "Measured on Al2O3 (sapphire, R-3c): refractive index 1.76 (single crystal, at 1000 nm, in the basal plane).", "Measured on Al2O3 (sapphire, R-3c): size of the birefringence 0.008 (single crystal, at 1053 nm).", "Measured on Al2O3 (phase not stated): size of the birefringence 0.008."], "ground_state": {"method": "r²SCAN", "program": "dft", "energy_above_hull_meV_per_atom": 93, "magnetic_order": "none"}, "notes_on_the_results": {"notes": ["Every transition is moved up by 1.01 eV, which makes the least direct gap 5.70 eV, as in HSE06. The band gap in HSE06 is 5.65 eV, and without phonons nothing is absorbed between the two.", "The transition across r²SCAN's least direct gap, at Γ, is weak: its Kane energy 2|p|²/m is 0.66 eV, as a mean over polarisations. The first transition at that point whose mean Kane energy is 1 eV or more lies 0.72 eV higher.", "Direct absorption that is under 1 per μm, but can still matter in a thick piece, begins at the least direct gap of 5.70 eV.", "Some polarisation reaches 1 per μm at 5.72 eV, and at 6.48 eV all of them do, a spread of 0.76 eV. The first polarisation lies at 6° from c and the last along b, 90° apart.", "The onsets share the error of HSE06's gap. In our tests on crystals other than halides to which it gave 4 to 6 eV, HSE06 missed 14 measured band gaps by 0.4 eV on average, nearly always too narrow, and 28 edges of absorption by as much, either way.", "The remaining notes are on the crystal's structure and ground state.", "The crystal lies 93 meV per atom above another structure of this formula, a measured one (COD 2300448) in space group R-3c."]}, "run_times": {"this_property": ["HSE06 single point with band energies (30 atoms, 24 k-points, bands at 3 k-points): 27 s on 16 vCPUs (Intel Xeon).", "r²SCAN single point with independent-particle optics (30 atoms, 60 k-points, 30-point k-mesh for the optics, 146 bands, k·p interpolation between the k-points): 23 s on 16 vCPUs (Intel Xeon).", "r²SCAN single point with independent-particle optics (30 atoms, 60 k-points, 1 k-point for the optics, 50 empty bands): 12 s on 16 vCPUs (Intel Xeon).", "Together these used 17 vCPU-minutes."]}}